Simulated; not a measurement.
{"formula": "SrNiBN", "space_group": "P4/nmm", "property": "Bader charges", "method": {"name": "r²SCAN, with Bader's analysis of the density", "program": "our DFT code", "known_error": "In our tests on over 100 crystals, our DFT code's and VASP's mean charges of an element differed by 0.01 e in the median, and by about 0.3 e at most, in perchlorates, where our DFT code's match a calculation with all the electrons."}, "notes": ["A Bader charge is not an oxidation state: in a salt it's usually smaller, and in an alloy it also counts how the atoms share the space.", "Our own script averages the atoms' charges, and gives any maximum of the density on a bond between two like atoms of a non-metal or metalloid to those atoms.", "Electrons between the atoms, as in an electride, count as an atom's unless the density has a maximum there."], "caution": "The crystal's structure or ground state is in some doubt; see the notes after the results.", "values": {"mean_charges_e": {"Sr": 1.47, "Ni": -0.11, "B": 0.7, "N": -2.05}, "mean_basin_volumes_Å3": {"Sr": 16.3, "Ni": 13.0, "B": 6.5, "N": 16.8}}, "structure": {"origin_choice": 2, "cell": {"a": 3.699, "c": 7.689}, "sites": [["Sr", "2c", 0.25, 0.25, 0.3312], ["Ni", "2a", 0.75, 0.25, 0], ["B", "2c", 0.25, 0.25, 0.8602], ["N", "2c", 0.25, 0.25, 0.6798]], "relaxed_in": "r²SCAN", "starting_structure": "a calculated one from the Open Quantum Materials Database"}, "ground_state": {"method": "r²SCAN", "program": "our DFT code", "energy_above_hull_meV_per_atom": 29, "magnetic_order": "none"}, "notes_on_the_results": {"notes": ["The remaining notes are on the crystal's structure and ground state.", "The ground state's bands, in r²SCAN, touch or overlap only slightly, and that functional can close a real gap."]}, "run_times": {"this_property": ["Our DFT code, r²SCAN single point with Bader charges (8 atoms, 800 k-points): 20 s on 4 vCPUs (AMD EPYC)."]}}